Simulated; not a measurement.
{"formula": "KZnPd2F8", "space_group": "P-1", "property": "relaxed structure and formation energy", "method": {"name": "r²SCAN", "program": "dft", "known_error": "On oxides and halides in our tests, it missed measured formation enthalpies by 0.07 eV per atom and volumes by 1% on average. Its competing phases and elements may have used any of our builds. Put on one zero, their energies agreed within 0.13 meV per atom in nine of ten, but about one magnetic run in fifty ended in another state."}, "notes": ["The hull is built from a list of measured and predicted phases of these elements, in the same method. Most of those were relaxed by a learned potential and then loosely by DFT, which in a few left the potential's cell as it was.", "In our tests the cohesive energies of 22 transition metals missed by 0.4 eV per atom on average, and a compound carries its elements' errors in proportion.", "A label such as F1 counts that element's sites, in the structure's order.", "The formation energy is relative to bcc K, hcp Zn, fcc Pd (ferromagnetic in r²SCAN, unlike the real metal; the moments lower that metal by about 10 meV per Pd atom) and F₂ molecules.", "Our list of phases has no other structure of this formula, so none was compared.", "r²SCAN can choose the wrong magnetic order, or give one to a crystal that really has none."], "caution": "Some of these results are doubtful; see the notes after them.", "structure": {"cell": {"a": 4.87, "b": 4.917, "c": 7.39, "alpha": 86.36, "beta": 89.61, "gamma": 84.4}, "sites": [["K", "1a", 0, 0, 0], ["Zn", "1b", 0, 0, 0.5], ["Pd", "2i", 0.4727, 0.4814, 0.2907], ["F", "2i", 0.1473, 0.748, 0.3088], ["F", "2i", 0.1889, 0.7738, 0.7099], ["F", "2i", 0.3184, 0.236, 0.4791], ["F", "2i", 0.3965, 0.2911, 0.9058]], "relaxed_in": "r²SCAN", "before_relaxation": {"source": "a calculated one from the Alexandria database", "space_group": "P-1", "cell": {"a": 4.938, "b": 4.99, "c": 7.648, "alpha": 86.03, "beta": 88.45, "gamma": 84.34}, "sites": [["K", "1a", 0, 0, 0], ["Zn", "1b", 0, 0, 0.5], ["Pd", "2i", 0.4776, 0.4843, 0.2885], ["F", "2i", 0.1621, 0.7659, 0.3042], ["F", "2i", 0.1919, 0.7832, 0.7087], ["F", "2i", 0.311, 0.2547, 0.4811], ["F", "2i", 0.3793, 0.3054, 0.9112]]}}, "values": {"formation_energy_eV_per_atom": -1.961, "energy_above_hull_meV_per_atom": 92, "cohesive_energy_eV_per_atom": 3.42, "band_gap_eV": 0.14, "gap_is_direct": false, "least_direct_gap_eV": 0.2, "density_g_per_cm3": 4.43, "volume_Å3_per_atom": 14.65, "magnetic_order": "ferromagnetic", "kind_of_order_is_decided_in_this_method": false, "net_moment_μB_per_formula_unit": 1.0, "dimensions_of_bonding": 3, "is_polar": false, "nearest_neighbours_Å": {"Pd–F": 1.92, "Zn–F": 2.02, "K–F": 2.58}, "neighbours": {"K": "8 F (2 at 2.58, 4 at 2.60 and 2 at 3.20 Å)", "Zn": "6 F at 2.02 Å [ZnF₆ octahedron, angles 85 to 95°]", "Pd": "5 F (4 at 1.92 to 1.98 and 1 at 2.54 Å) [PdF₄ square]", "F1 and F2": "1 Pd at 1.96 to 1.97 Å, 1 Zn at 2.02 Å (Pd–F–Zn 129 to 134°) and 1 K at 2.60 Å", "F3": "2 Pd at 1.98 and 2.54 Å and 1 Zn at 2.02 Å", "F4": "1 Pd at 1.92 Å and 2 K at 2.58 and 3.20 Å"}, "shortest_distances_of_other_pairs_Å": {"Pd–Pd": 3.13, "Zn–Pd": 3.6, "K–Zn": 3.7, "K–Pd": 3.83}, "lowest_mixture_of_other_formulas": [{"formula": "PdF2", "space_group": "Pa-3", "share_of_atoms": 0.375, "formation_energy_eV_per_atom": -1.412, "structure_is_from": "the Materials Project"}, {"formula": "K2PdF6", "space_group": "P-3m1", "share_of_atoms": 0.375, "formation_energy_eV_per_atom": -2.335, "structure_is_from": "the Materials Project"}, {"formula": "ZnF2", "space_group": "P4_2/mnm", "share_of_atoms": 0.25, "formation_energy_eV_per_atom": -2.591, "structure_is_from": "the Materials Project"}], "energy_above_that_mixture_meV_per_atom": 92}, "notes_on_the_results": {"notes": ["DFT reaches this structure both by itself and after a learned potential has taken the relaxation's first steps. No distortion of lower symmetry was looked for, except any that an order of spins or orbitals brings, so the crystal may be unstable against one.", "Another state ties with parallel spins, which are shown by convention.", "Through its 6 F, Zn shares corners with 8 Pd. Through its 5 F, Pd shares an edge with 1 Pd, and corners with 4 Zn. That count leaves out K.", "The PdF₂ in the mixture lies 2 meV per atom below its usual form, which is in space group P4_2/mnm (COD 2310524).", "The magnetic order is undecided, since the lowest states are too close to rank with confidence.", "The gap depends on the order: in r²SCAN and on the same k-points, another state, with opposed spins and no net moment, has a gap that is 0.05 eV wider.", "The band gap is indirect, from a point near k = (−0.06, 0.29, 0.05) to the zone-boundary point k = (0.5, 0.5, 0). Both edges of the gap belong to the minority spin. The least direct gap within one spin lies at Γ. Here k is in the reciprocal axes of the conventional cell.", "Without a U, the gap in r²SCAN of a compound with moments on an open d shell can be several times too narrow."]}, "run_times": {"relaxation_and_ground_state": ["The learned potential PET-MAD, first guess at the structure, which DFT may not use (12 atoms): 14 s on 4 vCPUs (Intel Xeon).", "r²SCAN single point, 4 runs (12 atoms): from 17 s (75 k-points, light settings) to 35 s (60 k-points, spin-polarised) on 4 vCPUs (Intel Xeon), summing to 1.9 min.", "r²SCAN single point, 27 runs (spin-polarised): from 5 s (12 atoms, 80 k-points, light settings) to 62 s (24 atoms, 120 k-points) on 16 vCPUs, summing to 7.1 min.", "r²SCAN relaxation, 2 runs (12 atoms, spin-polarised): 23 s (84 k-points, 6 steps) and 86 s (224 k-points, 8 steps) on 16 vCPUs (Intel Xeon).", "r²SCAN single point with band energies, 2 runs (12 atoms, 240 k-points, spin-polarised): 33 s (bands at 38 k-points) and 38 s (bands at 356 k-points) on 16 vCPUs (Intel Xeon).", "Together these used 2.8 vCPU-hours."]}}